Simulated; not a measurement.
{"formula": "V2O3", "space_group": "R-3c", "property": "relaxed structure and ground state", "method": {"name": "r²SCAN", "program": "ABINIT 10.8.3", "in_general": "The crystal is relaxed with density functional theory in ABINIT, a plane-wave PAW code, using r²SCAN, a meta-GGA functional, with spin. DFT starts from a learned potential's guess (PET-MAD or PET-OMat) where that lies near the starting structure, and from the starting structure too where the guess goes far. A few collinear magnetic orders are tried wherever a moment survives, and the relaxation keeps the starting symmetry unless such an order lowers it. All this is at 0 K, for perfectly ordered crystals, without zero-point energy, spin–orbit coupling, a Hubbard U or long-range dispersion forces. ABINIT's PAW files are the JTH set, which was made with PBE.", "caveats": ["In our tests r²SCAN made most magnetic metals' net moments too large, a few by over half. A weak moment can be several times too large, and even a large one may not be real.", "The ground state's runs didn't search the filling of the open d or f shell, so a state of lower energy, perhaps with a gap, may have been missed.", "With this program's PAW files, the formation energies of some oxides, nitrides and fluorides lay 0.04 to 0.07 eV per atom from another program's in tests."]}, "notes": ["In our tests r²SCAN made most magnetic metals' net moments too large, a few by over half. A weak moment can be several times too large, and even a large one may not be real."], "structure": {"cell": {"a": 4.969, "c": 13.991}, "sites": [["V", "12c", 0, 0, 0.1539], ["O", "18e", 0.3126, 0, 0.25]], "relaxed_in": "r²SCAN", "starting_structure": "a measured one from the Crystallography Open Database", "before_relaxation": {"space_group": "R-3c", "cell": {"a": 4.942, "c": 14.016}, "sites": [["V", "12c", 0, 0, 0.1533], ["O", "18e", 0.3198, 0, 0.25]]}}, "values": {"volume_Å3_per_atom": 9.97, "density_g_per_cm3": 4.99, "formation_energy_eV_per_atom": -2.63, "band_gap_eV": 0.0, "magnetic_order": "antiferromagnetic", "net_spin_moment_μB_per_formula_unit": 0.0, "largest_atomic_spin_moment_μB": 1.38}, "measured": ["Measured at an unlisted temperature: a = 4.942 Å and c = 14.016 Å (Rozier et al., Zeitschrift für anorganische und allgemeine Chemie 628, 1236, 2002; COD 1532124). The relaxed volume is 0.9% larger. In the measured cell, the relaxed fractional coordinates put every atom within 0.04 Å of its measured place."], "notes_on_the_results": {"notes": ["Relaxed V₂O₃: space group R-3c, 10 atoms in the primitive cell, 9.97 Å³ per atom, 4.99 g/cm³", "Neighbours: V has 6 O (3 at 1.97 and 3 at 2.05 Å) [VO₆ octahedron, angles 82 to 97°]. O has 4 V (2 at 1.97 and 2 at 2.05 Å). The shortest V–V distance is 2.69 Å.", "Formation energy: −2.630 eV per atom, from bcc V (space group Im-3m) and O₂ molecules.", "Magnetism: antiferromagnetic, with no net moment. Spins are parallel out to 2.69 Å, and opposed in 2/3 of the V–V pairs at 2.89 Å and in 2/3 at 3.48 Å. The spins form alternating (110) layers, 2.5 Å apart. The moments within atomic spheres, whose radii are about 0.4 of each atom's shortest bond and so grow with it, are V ±1.38 μB.", "This is the lowest state found from 13 collinear starts. On the structure relaxed from parallel spins, rougher runs with fewer k-points give the states these energies in meV per V, by the share of V–V pairs that are opposed: none at 2.74 Å, 1/3 at 2.91 Å and 1/3 at 3.71 Å, −12.5; this order (none at 2.74 Å, 2/3 at 2.91 Å and 2/3 at 3.71 Å), −3.7; all at 2.74 Å, 2/3 at 2.91 Å and 1/3 at 3.71 Å, −2.7; all at 2.74 Å, 1/3 at 2.91 Å and 2/3 at 3.71 Å, −2.2; parallel, 0. With each relaxed and with the full k-points, this state lies 19.8 meV per V below parallel spins. The order that is lowest in the list ends 6.3 meV per V above this one. The list leaves out further states, from +14.6 up.", "This order strains the crystal by up to 1.5% and shifts atoms by up to 0.04 Å, which is averaged out in the structure above. Before that averaging, V has 6 O at 1.95 to 2.08 Å.", "Band gap (r²SCAN): none, so it is a metal. The density of states at the Fermi level, averaged over about 0.1 eV, is 0.47 per eV per atom."]}, "run_times": {"this_calculation": ["ABINIT, r²SCAN single point, 21 runs: from 67 s (10 atoms, 162 k-points, light settings) to 4.5 h (20 atoms, 81 k-points, spin-polarised, light settings) on 16 vCPUs, summing to 11 h.", "The learned potential PET-OMat, finite-difference Hessian to precondition DFT's relaxation, 6 runs: from 11 s (10 atoms) to 12 s (20 atoms) on 4 vCPUs, summing to 67 s.", "ABINIT, r²SCAN relaxation, 6 runs (spin-polarised): from 13 min (10 atoms, 6×6×6 k-mesh, 3 steps) to 2.2 h (20 atoms, 96 k-points, 5 steps) on 16 vCPUs, summing to 7.2 h.", "ABINIT, r²SCAN single point with band energies (20 atoms, 224 k-points, bands at 184 k-points, spin-polarised): 32 min on 16 vCPUs (AMD EPYC).", "Together these used 292 vCPU-hours."]}}